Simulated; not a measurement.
{"conductor": "TiB2 (AlB2 type)", "boundary": "(11-21)[1-100] symmetric tilt boundary", "disorientation_deg": 50, "series": ["The resistance of grain boundaries in TiB2 (AlB2 type): symmetric tilt about [1-100]", "The resistance of grain boundaries in TiB2 (AlB2 type): twins by 180° about the boundary's normal", "The resistance of the (11-21)[1-100] symmetric tilt boundary in AlB2 type conductors"], "method": "Landauer transmission at zero bias between two semi-infinite perfect crystals, from plane-wave PAW DFT in our DFT code, in r²SCAN, PBEsol and LAK (the meta-GGA of Lebeda, Aschebrock and Kümmel), all on one structure. The junction's potential comes from a slab of 150 atoms, with about 25 Å or more of each crystal, k-points that span 57 Å or more, Fermi–Dirac occupations at 300 K and no search for lower electronic states. Each crystal's potential comes from a bulk run of its own. The plane waves fade out smoothly around 360 eV in r²SCAN, 330 eV in PBEsol and 570 eV in LAK. The conductance per area, G, is averaged over the electrons' energies at 300 K, with the atoms at rest, and is summed over 1,584 inequivalent k-points in r²SCAN, which the program refined. With G₁ and G₂ the perfect crystals' ballistic conductances, the specific resistance is 1/G − (1/G₁ + 1/G₂)/2, a formula that takes the arriving electrons' directions to be randomised. 1 fΩ m² is 10⁻¹⁵ Ω m². In r²SCAN, PBEsol and LAK we left out the program's second self-consistent run, at 300 K and on refined k-points.", "structure_found_by": "The clean boundary is flat, ordered and at 0 K. 1,701 trials on interatomic potentials, ranked by the learned potential PET-MAD, proposed its forms, at the crystal's own composition. r²SCAN relaxed the best in a periodic bicrystal, whose boundaries are about 13 Å apart, and this is the lowest that ended soundly, or the simplest that ties with it. It was then set between two perfect crystals at r²SCAN's lattice, which were held at the offset of that bicrystal's grains, and r²SCAN relaxed the 18 Å between them again, in a slab with about 7 Å or more of each.", "tests": "On 15 ordered grain boundaries in 11 conductors, 25 Å of each crystal in the slab changed the resistance by at most 0.5%. Relaxing a region about 10 Å thicker around each of those boundaries changed its resistance by at most 2%. As a second code, SIESTA with TBtrans repeated 200 of our smaller ordered boundaries in PBEsol, on the same structures and by the same formula. Of those, 95 had a guest, and 183 were drawn at random. It gave no result on 2 more. Our DFT code's whole resistance differed from SIESTA's by a median 1.3%, and by at most 20%.", "lab_check": "We found no usable measurement of the resistance of a boundary or fault in such a compound. On elemental metals' clean boundaries this method missed its lab check, as in earlier studies, since real polycrystals resisted up to several times as much.", "results": {"r²SCAN": {"specific_resistance_fOhm_m2": 3.45, "conductance_per_fOhm_m2": 0.1567, "perfect_crystal's_ballistic_conductance_per_fOhm_m2": 0.341, "percent_of_channels_reflected": 54.1, "program's_estimate_of_the_k_sum's_error_in_the_conductance_percent": 0.7}, "PBEsol": {"specific_resistance_fOhm_m2": 3.49, "conductance_per_fOhm_m2": 0.1548, "perfect_crystal's_ballistic_conductance_per_fOhm_m2": 0.337, "percent_of_channels_reflected": 54.1, "program's_estimate_of_the_k_sum's_error_in_the_conductance_percent": 0.7}, "LAK": {"specific_resistance_fOhm_m2": 3.45, "conductance_per_fOhm_m2": 0.1592, "perfect_crystal's_ballistic_conductance_per_fOhm_m2": 0.353, "percent_of_channels_reflected": 54.9, "program's_estimate_of_the_k_sum's_error_in_the_conductance_percent": 0.7}}, "range_across_methods_as_percent_of_their_mean": 1.3, "resistivity_that_one_such_boundary_across_a_line_every_10_nm_would_add_uOhm_cm": {"r²SCAN": 34.5, "PBEsol": 34.9, "LAK": 34.5}, "copper_calculated_likewise": {"boundary": "Σ5 (210)[001] symmetric tilt boundary", "specific_resistance_fOhm_m2": {"r²SCAN": 0.142, "PBEsol": 0.14, "LAK": 0.146}, "this_boundary's_over_that": {"r²SCAN": 24, "PBEsol": 25, "LAK": 24}}, "the_boundary": {"about": "In r²SCAN, for the clean boundary in the periodic bicrystal. A bond joins unlike atoms within 2.97 Å. An atom is disturbed if its neighbours lie, as a root mean square, over a tenth of the shortest bond from their places in either grain.", "lattice_constants_A": [3.025, 3.025, 3.222], "energy_J_m2": 2.752, "excess_volume_A3_per_A2": 0.18, "repeat's_area_A2": 18.6, "the_boundary's_plane_is": "no mirror or glide plane", "disturbed_atoms_per_nm2": 59.0, "net_bonds_missing_per_nm2": 10.7, "shortest_distances_A": {"bicrystal": {"B–B": 1.7, "B–Ti": 2.29, "Ti–Ti": 2.97}, "bulk": {"B–B": 1.75, "B–Ti": 2.38, "Ti–Ti": 3.02}}}, "its_electrons": {"method": "r²SCAN", "percent_reflected_at_0.15_eV_below_the_Fermi_level_at_it_and_0.15_eV_above": [51, 54, 55], "least_and_most_Bader_charge_e": {"between_the_crystals": {"B": [-0.83, -0.68], "Ti": [1.47, 1.55]}, "in_the_lower_crystal": {"B": -0.77, "Ti": 1.54}}}, "structure": {"repeat_in_the_plane_A": [[2.6195, -3.5594, 0.0], [2.6195, 3.5594, 0.0]], "lower_crystal": {"fills_the_heights_below_A": 3.495, "vectors_A": [[-2.6195, 3.5594, 0.0], [-2.6195, -3.5594, 0.0], [0.0, -2.9168, 1.3691]], "atoms_A": [["Ti", 3.929, 2.792, 4.522], ["B", 3.056, 1.976, 6.575], ["B", 4.802, 1.976, 6.575]]}, "atoms_between_A": [["B", 3.057, 0.692, 3.838], ["B", 2.182, -2.868, 3.838], ["Ti", 1.31, -0.772, 4.521], ["B", 3.056, -2.227, 5.207], ["B", 2.183, 1.333, 5.207], ["Ti", 3.929, -0.124, 5.892], ["B", 3.056, 1.975, 6.576], ["B", 2.183, -1.584, 6.576], ["Ti", 1.31, 0.517, 7.26], ["B", 3.057, -0.941, 7.946], ["B", 2.182, 2.619, 7.946], ["Ti", 3.929, 1.158, 8.625], ["B", 0.438, -0.297, 9.312], ["B", 2.181, -0.297, 9.312], ["Ti", 3.929, -1.762, 10.024], ["B", 4.786, 0.351, 10.672], ["B", 3.073, 0.351, 10.672], ["Ti", 1.31, -1.056, 11.331], ["B", 2.25, 1.009, 12.007], ["B", 2.989, -2.551, 12.007], ["Ti", 3.929, -0.602, 12.796], ["B", 0.456, 0.567, 13.658], ["B", 2.163, 0.567, 13.658], ["Ti", 1.31, -1.521, 14.334], ["B", 4.79, -0.051, 14.967], ["B", 3.069, -0.051, 14.967], ["Ti", 1.31, 1.405, 15.642], ["B", 2.182, -0.69, 16.338], ["B", 3.057, 2.87, 16.338], ["Ti", 3.929, 0.77, 17.023], ["B", 3.057, -1.334, 17.709], ["B", 2.182, 2.226, 17.709], ["Ti", 1.31, 0.122, 18.394], ["B", 2.183, -1.977, 19.077], ["B", 3.057, 1.583, 19.077], ["Ti", 3.929, -0.517, 19.757], ["B", 2.183, 0.941, 20.446], ["B", 3.056, -2.619, 20.446], ["Ti", 1.31, -1.16, 21.131]], "upper_crystal": {"fills_the_heights_above_A": 21.474, "vectors_A": [[2.6195, -3.5594, 0.0], [2.6195, 3.5594, 0.0], [0.0, 2.9168, 1.3691]], "atoms_A": [["Ti", 1.31, -2.792, 17.024], ["B", 2.183, -1.976, 19.078], ["B", 0.437, -1.976, 19.078]]}}, "run_times": ["r²SCAN relaxation between two leads, in our DFT code (69 atoms): 9 s on one H100.", "r²SCAN transmission in our DFT code (150 atoms): 100 s on one H100.", "PBEsol transmission in our DFT code (150 atoms): 75 s on one H100.", "LAK transmission in our DFT code (150 atoms): 96 s on one H100."]}